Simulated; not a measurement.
{"formula": "LaPu2O6", "space_group": "Immm", "property": "band gap", "method": {"name": "HSE06, without phonons or spin–orbit coupling", "program": "dft", "known_error": "We have no test on such magnets, and in our tests on four magnetic dioxides of actinides HSE06 missed the measured gap by 0.3 eV on average."}, "notes": ["Whether the gap is direct is judged in the zone of the magnetic cell, which is 4 times as large as the crystal's primitive cell and folds its bands.", "HSE06 with spin–orbit coupling isn't set up here for magnets.", "Spin–orbit coupling, which is left out, splits a partly filled f shell, and may change this gap markedly.", "The remaining notes are on the crystal's structure and ground state.", "A partly filled 5f shell has several states in r²SCAN, and a calculation can end in one that is up to 0.1 eV per atom above the lowest, with another gap and another ranking of the magnetic orders.", "r²SCAN can give a metal moments that are too large, or that the real one lacks, and can choose the wrong order."], "caution": "The crystal's structure or ground state is in some doubt; see the notes after the results.", "structure": {"cell": {"a": 3.897, "b": 5.477, "c": 11.382}, "sites": [["La", "2a", 0, 0, 0], ["Pu", "4i", 0, 0, 0.3327], ["O", "4h", 0, 0.2277, 0.5], ["O", "8l", 0, 0.2619, 0.176]], "relaxed_in": "r²SCAN", "starting_structure": "a calculated one, made by putting other elements into a structure from the Materials Project or the Crystallography Open Database and relaxing it with the learned potential PET-OMat"}, "values": {"band_gap_eV": 0.14, "gap_type": "direct", "least_direct_gap_eV": 0.14, "band_gap_with_spin_orbit_eV": null}, "ground_state": {"method": "r²SCAN", "program": "dft", "energy_above_hull_meV_per_atom": 43, "band_gap_eV": 0.0, "band_gap_with_spin_orbit_eV": 0.0, "magnetic_order": "antiferromagnetic"}, "notes_on_the_results": {"notes": ["The remaining notes are on the crystal's structure and ground state.", "The ground state's moments on plutonium are the spins alone, without the orbital moments that spin–orbit coupling brings. The real moments on plutonium, and their order, may be quite different, or they may vanish.", "In its magnetic order, a distortion shifts atoms by up to 0.03 Å, which is averaged out in the structure that is given.", "r²SCAN puts the filled 5f levels of plutonium too high and the empty ones too low, which can close a gap. Such salts are usually insulators, so the real crystal may well have a gap.", "Spin–orbit coupling takes the ground state's density of states at the Fermi level from 0.07 to 0.29 per eV per atom."]}, "run_times": {"this_property": ["HSE06 single point with band energies, 5 runs (36 atoms, 32 k-points, spin-polarised): from 36 min (bands at 17 k-points) to 46 min (bands at 9 k-points) on 32 vCPUs (Intel Xeon), summing to 3.3 h.", "PBEsol+U single point, 2 runs (36 atoms, 9 k-points, spin-polarised): 65 s to 4.5 min each on 4 vCPUs (Intel Xeon).", "PBEsol+U search for the lowest filling of the orbitals (36 atoms, 9 k-points, spin-polarised, light settings): 23 min on 4 vCPUs (Intel Xeon).", "Together these used 108 vCPU-hours."]}}